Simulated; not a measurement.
{"formula": "SrBi3O4I3", "space_group": "I4mm", "property": "refractive index and optical absorption", "method": {"name": "r²SCAN with spin–orbit coupling, by independent particles, with the shift that would give HSE06's gap without the coupling, and without excitons, local fields or phonons", "program": "dft"}, "notes": ["Optical spectrum by independent particles, in the DFT code with r²SCAN and spin–orbit coupling, on the structure that r²SCAN+rVV10 relaxed, without excitons, local fields or phonons. Each transition is smeared by 0.1 eV, which limits how well an onset is placed.", "The remaining notes are on the crystal's structure and ground state.", "The ground state's two gaps alone don't show whether spin–orbit coupling has inverted the bands.", "With spin–orbit coupling a gap in r²SCAN+rVV10 is usually too narrow, unless the bands are inverted, so it needn't be nearer the real one than the gap without."], "caution": "Some of these results are doubtful; see the notes after them.", "structure": {"cell": {"a": 4.02, "c": 31.905}, "sites": [["Sr", "2a", 0, 0, 0], ["Bi", "2a", 0, 0, 0.2799], ["Bi", "2a", 0, 0, 0.4253], ["Bi", "2a", 0, 0, 0.7042], ["O", "4b", 0, 0.5, 0.244], ["O", "4b", 0, 0.5, 0.4543], ["I", "2a", 0, 0, 0.1504], ["I", "2a", 0, 0, 0.5583], ["I", "2a", 0, 0, 0.8409]], "relaxed_in": "r²SCAN+rVV10", "starting_structure": "a calculated one from the Materials Project"}, "values": {"refractive_index_at_589_nm": null, "onset_of_direct_absorption_at_1_per_μm_eV": null}, "ground_state": {"method": "r²SCAN+rVV10", "program": "dft", "energy_above_hull_meV_per_atom": 49, "magnetic_order": "none"}, "notes_on_the_results": {"notes": ["Since the unshifted direct gap with the coupling is so narrow, none of the figures in these notes is given as a value.", "Every transition is moved up by 0.40 eV, which without the coupling would make the least direct gap 0.86 eV, as in HSE06. The coupling narrows r²SCAN's least direct gap by 0.44 eV, to 0.02 eV, which the shift makes 0.42 eV. It narrows r²SCAN's band gap by 0.29 eV, and the same change turns the 0.71 eV in HSE06 into 0.42 eV.", "Averaged over polarisations, absorption reaches 1 per μm (10⁴ cm⁻¹) at 1.21 eV, which is 0.79 eV above the band gap of 0.42 eV, and 10 per μm at 2.47 eV. At 589 nm (2.10 eV) it is 6.0 per μm. Direct absorption that is under 1 per μm, but can still matter in a thick piece, begins at the least direct gap of 0.42 eV. The value at 589 nm is rough: near that height above the edge, a sum on this k-mesh without the coupling is up to 30% off the converged absorption. The absorption that is given below without the coupling is the converged one.", "Some polarisation reaches 1 per μm at 1.18 eV, and at 1.32 eV all of them do, a spread of 0.14 eV. By axis, it is first reached at 1.18 eV across c and 1.32 eV along c.", "Up to 7 eV, the mean ε₂, smoothed by 0.1 eV, has peaks of 6.3 at 3.6 eV and 6.6 at 5.9 eV.", "With the ions held, the mean permittivity is 7.22 in the static limit, for a long-wave index of 2.69 and a birefringence of 0.245. At 589 nm the mean refractive index is 2.91 (3.06 across c and 2.59 along c), with a birefringence of 0.475. That photon's energy lies above the direct gap, so the index there is the real part of a complex one, and can change fast with the wavelength. The mean index rises by 0.0685 from 656 to 486 nm, for an Abbe number of 27.9, which doesn't count, since the crystal absorbs at or near those wavelengths.", "Sunlight (AM1.5G) offers 66.8 mA/cm² above the band gap of 0.42 eV, of which a film 500 nm thick on a mirror, with no reflection at its front, absorbs 43.4. With only the radiative loss of a perfect absorber with that gap, the film's efficiency would be 6.5%.", "Without the coupling, by the same functional and shift, absorption would reach 1 per μm at 2.18 eV, which is 1.47 eV above its band gap of 0.71 eV; the spread between polarisations would be 0.26 eV; at 589 nm the absorption would be 0.59 per μm and the index 2.76; the film's efficiency would be 5.9%.", "Local fields would lower the index and the absorption most for light polarised perpendicular to its layers. The shift exceeds the unshifted direct gap with the coupling, so the strength of the absorption near the edge is uncertain. The coupling could be strong enough here to have inverted the bands, which this crystal's symmetry wouldn't show. If it has, this isn't an ordinary insulator's spectrum. With the coupling the unshifted direct gap is under 0.15 eV. In this sum one k-point at so narrow a gap stands for its whole cell of the mesh, or is missed, so the absorption near the edge and the permittivity can be out several times over.", "The remaining notes are on the crystal's structure and ground state.", "In r²SCAN+rVV10, a gap as narrow as this crystal's is often half the real one, or less."], "on_the_method": {"known_error": "Our tests don't cover a spectrum that fails its checks."}}, "run_times": {"this_property": ["r²SCAN single point, 2 runs (11 atoms): 12 s (49 k-points) and 38 s (243 k-points) on 4 vCPUs (Intel Xeon).", "r²SCAN single point with band energies, 2 runs (11 atoms, 81 k-points): 20 s (bands at 15 k-points) and 58 s (bands at 73 k-points) on 4 vCPUs (Intel Xeon).", "HSE06 single point with band energies (11 atoms, 81 k-points, bands at 2 k-points): 46 s on 16 vCPUs (Intel Xeon).", "r²SCAN+SOC single point with band energies (11 atoms, 81 k-points, with a search for the band edges over many further k-points): 46 s on 16 vCPUs (Intel Xeon).", "r²SCAN+SOC ground state and band symmetries (11 atoms, 6×6×6 k-mesh): 2.1 min on 16 vCPUs (Intel Xeon).", "r²SCAN+SOC single point with independent-particle optics (11 atoms, 200 k-points, 5,400-point k-mesh for the optics, 238 bands): 27 min on 16 vCPUs (Intel Xeon).", "r²SCAN single point with independent-particle optics (11 atoms, 200 k-points, 5,400-point k-mesh for the optics, 119 bands): 2.3 min on 16 vCPUs (Intel Xeon).", "r²SCAN single point with independent-particle optics (11 atoms, 144 k-points, 119 bands, k·p interpolation between the k-points): 99 s on 4 vCPUs (Intel Xeon).", "Together these used 9.1 vCPU-hours."]}}